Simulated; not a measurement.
{"material": "amorphous Hf₀.₆Sc₀.₄O₁.₈ on monolayer MoTe₂", "family": "amorphous insulators on monolayer channels", "design": {"channel": "MoTe2", "host": "Hf", "guest": "Sc", "share": 0.4, "nitrogen": 0}, "what": "one cell of amorphous Hf₀.₆Sc₀.₄O₁.₈", "formula": "Hf21Sc14O63", "method": "Quenched from the melt with the learned potential PET-MAD, which also gave the vibrations, and relaxed with its cell in r²SCAN (our DFT code). The gap with vibrations is from one snapshot, so its difference from the gap at rest is noisy. A gap is at Γ. It passes over one filled level for every 20 anions, and up to as many empty ones that are spread over fewer than ten atoms. The optical permittivity is from r²SCAN in VASP.", "check_against_measurements": {"summary": "This method failed its check, against 20 barriers for holes by photoemission on MoS₂ and WS₂ of one or more layers. A change of insulator was 1.31 eV off (root mean square), where 0.5 was allowed and predicting no change gives 1.28. The values were 1.0 eV off, and the worst, one each of TiO₂ and ZnO, 2.5 eV. Three changes of channel on silica were 0.95 eV off, against 0.57. Six conduction edges by internal photoemission were from 0.4 eV too low to 1.4 eV too high. These figures are from before hydrogen was tethered to the anions in the melt. The channel's gap, which the barrier for electrons subtracts, is unchecked, as are the density, the permittivity and the bonds.", "properties": {}}, "caveats": ["By our own rule, a cell is partly crystallised if its cations' strongest Bragg peak is over half a perfect crystal's. Glassy ones have 0.15 to 0.4 of it, and some lie between.", "The hybrid's gaps of these glasses can miss those of real films by about 2 eV either way. Silica's is 9.9 eV against a measured 8.9 (Afanas'ev and Stesmans, 2000)."], "quench_ps": 13.8, "partly_crystallised": false, "density_g_cm3": 6.873, "optical_permittivity_zz": 3.986, "gap_ev": {"r2scan": 4.589, "hse06": 5.758, "dielectric_dependent_pbe0": 6.531, "dielectric_dependent_pbe0_with_vibrations": 6.272}, "cations": {"Hf": {"anions_around": 6.095, "median_bond_angstrom": 2.085}, "Sc": {"anions_around": 5.714, "median_bond_angstrom": 2.092}}, "largest_force_left_ev_angstrom": 0.056, "structure_from_learned_potential": {"lattice_angstrom": [[10.907, 0.0, 0.0], [0.0, 10.907, 0.0], [0.0, 0.0, 10.907]], "sites_fractional": [["Hf", 0.8045, 0.565, 0.6536], ["Hf", 0.785, 0.0929, 0.623], ["Hf", 0.9567, 0.5346, 0.3847], ["Sc", 0.2714, 0.5901, 0.4104], ["Sc", 0.4801, 0.0729, 0.3386], ["O", 0.8919, 0.8094, 0.61], ["O", 0.6806, 0.6698, 0.2132], ["Hf", 0.6106, 0.1708, 0.0996], ["O", 0.7601, 0.0651, 0.0621], ["O", 0.1541, 0.7388, 0.8053], ["O", 0.8657, 0.2519, 0.8939], ["O", 0.6343, 0.4334, 0.2569], ["O", 0.8814, 0.5279, 0.1218], ["Hf", 0.2944, 0.2535, 0.5581], ["O", 0.5603, 0.4193, 0.4696], ["O", 0.4554, 0.2102, 0.4666], ["O", 0.9245, 0.6567, 0.7827], ["O", 0.0815, 0.1577, 0.8931], ["Sc", 0.1155, 0.0369, 0.6532], ["O", 0.1817, 0.2676, 0.1789], ["Sc", 0.5949, 0.6888, 0.8737], ["O", 0.2524, 0.5489, 0.0912], ["Hf", 0.3316, 0.7924, 0.7858], ["O", 0.5658, 0.0073, 0.1929], ["Sc", 0.4701, 0.5338, 0.646], ["O", 0.8698, 0.4102, 0.7269], ["Sc", 0.5542, 0.2794, 0.6221], ["Hf", 0.544, 0.8303, 0.5818], ["O", 0.8131, 0.9028, 0.2496], ["O", 0.4808, 0.6558, 0.5113], ["O", 0.3568, 0.8461, 0.6113], ["O", 0.7583, 0.5376, 0.915], ["O", 0.7207, 0.2416, 0.5369], ["O", 0.0345, 0.0671, 0.3311], ["O", 0.2182, 0.6265, 0.5777], ["Sc", 0.6058, 0.6097, 0.376], ["Hf", 0.0712, 0.7123, 0.6438], ["O", 0.3168, 0.807, 0.9772], ["O", 0.9573, 0.1332, 0.6724], ["O", 0.1196, 0.5531, 0.3119], ["Hf", 0.1519, 0.0878, 0.1948], ["O", 0.9499, 0.7199, 0.3418], ["O", 0.8286, 0.0231, 0.457], ["O", 0.6236, 0.9941, 0.6172], ["Hf", 0.1371, 0.8697, 0.9666], ["Hf", 0.1939, 0.3878, 0.0461], ["Sc", 0.5612, 0.0435, 0.798], ["Hf", 0.8675, 0.074, 0.2544], ["O", 0.0478, 0.7077, 0.0327], ["O", 0.2334, 0.0806, 0.5135], ["Hf", 0.447, 0.3727, 0.3316], ["O", 0.222, 0.968, 0.797], ["O", 0.7251, 0.1979, 0.2693], ["O", 0.4157, 0.1402, 0.7273], ["O", 0.7253, 0.7917, 0.9585], ["O", 0.9821, 0.098, 0.1076], ["Sc", 0.675, 0.8446, 0.1339], ["Sc", 0.4032, 0.9546, 0.0917], ["O", 0.1197, 0.8733, 0.5601], ["O", 0.5135, 0.8603, 0.7961], ["O", 0.2431, 0.7621, 0.3362], ["O", 0.3153, 0.0154, 0.2733], ["O", 0.5401, 0.5766, 0.0149], ["O", 0.768, 0.5366, 0.4622], ["Hf", 0.7266, 0.3587, 0.8458], ["Sc", 0.0155, 0.2902, 0.7834], ["Hf", 0.6963, 0.5191, 0.1032], ["O", 0.7732, 0.008, 0.8014], ["O", 0.1804, 0.2302, 0.7017], ["O", 0.6825, 0.7063, 0.7059], ["O", 0.3955, 0.3717, 0.6566], ["O", 0.9775, 0.5652, 0.5627], ["O", 0.4287, 0.6359, 0.7879], ["O", 0.4653, 0.9193, 0.4337], ["O", 0.6353, 0.4556, 0.7021], ["O", 0.6549, 0.2087, 0.7605], ["O", 0.9111, 0.3616, 0.3582], ["Hf", 0.9493, 0.5753, 0.9567], ["Hf", 0.277, 0.9055, 0.4488], ["Hf", 0.2775, 0.1474, 0.863], ["Sc", 0.8253, 0.8286, 0.7987], ["O", 0.6583, 0.3351, 0.0204], ["O", 0.6746, 0.7778, 0.4504], ["O", 0.058, 0.4322, 0.923], ["O", 0.4258, 0.5549, 0.2857], ["O", 0.2469, 0.0416, 0.0232], ["O", 0.9744, 0.9135, 0.8852], ["Hf", 0.9048, 0.0802, 0.9393], ["Hf", 0.8402, 0.8405, 0.4321], ["O", 0.474, 0.2325, 0.2173], ["Hf", 0.7369, 0.3435, 0.3874], ["O", 0.4945, 0.0832, 0.9731], ["Sc", 0.0945, 0.7243, 0.219], ["Sc", 0.4038, 0.6448, 0.1109], ["O", 0.3101, 0.3074, 0.941], ["O", 0.2872, 0.3869, 0.4265], ["O", 0.1229, 0.8928, 0.1505], ["O", 0.4953, 0.8021, 0.1234]]}, "structure_after_r2scan": {"lattice_angstrom": [[11.395, -0.191, 0.027], [-0.191, 11.091, -0.222], [0.027, -0.222, 10.302]], "sites_fractional": [["Hf", 0.814, 0.5653, 0.668], ["Hf", 0.7793, 0.1015, 0.6461], ["Hf", 0.9447, 0.5395, 0.359], ["Sc", 0.2706, 0.5758, 0.4094], ["Sc", 0.4859, 0.0719, 0.3344], ["O", 0.9054, 0.8235, 0.617], ["O", 0.6602, 0.6708, 0.223], ["Hf", 0.6203, 0.1646, 0.0954], ["O", 0.7768, 0.0853, 0.0723], ["O", 0.1457, 0.7514, 0.7958], ["O", 0.8514, 0.2245, 0.852], ["O", 0.6386, 0.4329, 0.2646], ["O", 0.8831, 0.547, 0.1571], ["Hf", 0.3041, 0.2465, 0.5669], ["O", 0.5657, 0.4236, 0.4841], ["O", 0.465, 0.2135, 0.4654], ["O", 0.9289, 0.6622, 0.7983], ["O", 0.0649, 0.1884, 0.9068], ["Sc", 0.0874, 0.0466, 0.574], ["O", 0.191, 0.2588, 0.1879], ["Sc", 0.575, 0.7198, 0.8921], ["O", 0.2822, 0.5219, 0.0946], ["Hf", 0.3213, 0.7594, 0.7521], ["O", 0.5723, 0.0004, 0.1856], ["Sc", 0.493, 0.5258, 0.6681], ["O", 0.8767, 0.4129, 0.7262], ["Sc", 0.5595, 0.2823, 0.6255], ["Hf", 0.5411, 0.8412, 0.571], ["O", 0.8137, 0.9083, 0.2489], ["O", 0.4914, 0.6582, 0.5392], ["O", 0.3562, 0.8649, 0.601], ["O", 0.785, 0.5195, 0.9309], ["O", 0.727, 0.2532, 0.5568], ["O", 0.0286, 0.0751, 0.3639], ["O", 0.2278, 0.6511, 0.5844], ["Sc", 0.61, 0.6027, 0.3959], ["Hf", 0.0642, 0.7294, 0.6259], ["O", 0.3096, 0.839, 0.934], ["O", 0.9529, 0.1433, 0.6455], ["O", 0.1136, 0.5574, 0.3188], ["Hf", 0.1514, 0.0869, 0.2175], ["O", 0.9502, 0.7282, 0.3441], ["O", 0.8202, 0.0217, 0.4693], ["O", 0.6132, 0.0098, 0.6126], ["Hf", 0.1325, 0.8697, 0.9629], ["Hf", 0.1928, 0.3744, 0.0459], ["Sc", 0.5175, 0.0483, 0.7811], ["Hf", 0.8651, 0.0798, 0.2697], ["O", 0.0709, 0.7021, 0.043], ["O", 0.2456, 0.0815, 0.4757], ["Hf", 0.4575, 0.3669, 0.3365], ["O", 0.1476, 0.9926, 0.7529], ["O", 0.7186, 0.191, 0.2861], ["O", 0.3789, 0.1334, 0.7152], ["O", 0.7222, 0.7949, 0.9771], ["O", 0.9912, 0.0973, 0.1269], ["Sc", 0.6636, 0.8417, 0.1518], ["Sc", 0.4002, 0.9512, 0.0697], ["O", 0.1227, 0.8647, 0.5031], ["O", 0.5056, 0.8547, 0.7756], ["O", 0.2736, 0.7414, 0.3132], ["O", 0.329, 0.0089, 0.2532], ["O", 0.5545, 0.5662, 0.0122], ["O", 0.7713, 0.5385, 0.4667], ["Hf", 0.7345, 0.3509, 0.8477], ["Sc", 0.0049, 0.2904, 0.7636], ["Hf", 0.6982, 0.5203, 0.1068], ["O", 0.7901, 0.9975, 0.8021], ["O", 0.1618, 0.2369, 0.6758], ["O", 0.6953, 0.6944, 0.733], ["O", 0.4092, 0.3687, 0.67], ["O", 0.9752, 0.5803, 0.5573], ["O", 0.4219, 0.6293, 0.8057], ["O", 0.4735, 0.9079, 0.4092], ["O", 0.6456, 0.4476, 0.7169], ["O", 0.6304, 0.2012, 0.7785], ["O", 0.9048, 0.362, 0.3552], ["Hf", 0.958, 0.5744, 0.9715], ["Hf", 0.2894, 0.8981, 0.4252], ["Hf", 0.2299, 0.1358, 0.8461], ["Sc", 0.8271, 0.823, 0.8159], ["O", 0.6735, 0.3318, 0.0306], ["O", 0.681, 0.7778, 0.4618], ["O", 0.0536, 0.435, 0.9369], ["O", 0.4376, 0.5478, 0.3026], ["O", 0.2294, 0.0405, 0.0131], ["O", 0.9654, 0.9088, 0.9231], ["Hf", 0.9133, 0.0811, 0.9465], ["Hf", 0.8393, 0.8429, 0.4349], ["O", 0.4876, 0.2273, 0.2126], ["Hf", 0.7397, 0.3451, 0.3966], ["O", 0.5, 0.0754, 0.972], ["Sc", 0.1035, 0.7352, 0.2353], ["Sc", 0.4213, 0.6249, 0.1255], ["O", 0.2908, 0.2957, 0.9244], ["O", 0.3023, 0.3847, 0.4331], ["O", 0.1292, 0.8981, 0.1683], ["O", 0.4927, 0.7929, 0.0726]]}, "run_times": ["r²SCAN and HSE06 on the channel in our DFT code, 2 runs (3 to 12 atoms): 17 to 235 s each on 16 vCPUs (AMD EPYC, Intel Xeon).", "melt, quench and vibrations of the glass with PET-MAD, 6 runs (98 atoms): 1,134 to 1,281 s each on 4 vCPUs (Intel Xeon).", "r²SCAN relaxation of the glass in our DFT code, 6 runs (98 atoms): 154 to 332 s each on 16 vCPUs (AMD EPYC, Intel Xeon).", "levels of the glass in our DFT code, once with HSE06 and twice with dielectric-dependent PBE0, 6 runs (98 atoms): 350 to 711 s each on 16 vCPUs (AMD EPYC, Intel Xeon).", "melt and quench of the film with PET-MAD, 16 runs (152 atoms): 2,460 to 2,853 s each on 4 vCPUs (AMD EPYC).", "relaxation of the sheet on the film with PET-MAD and D3, 16 runs (188 atoms): 469 to 1,089 s each on 4 vCPUs (AMD EPYC).", "r²SCAN+rVV10 relaxation of the stack in our DFT code, 16 runs (188 atoms): 131 to 362 s each on 16 vCPUs (AMD EPYC, Intel Xeon)."]}